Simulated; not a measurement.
{"formula": "Na2CdGe2Se6", "space_group": "Cc", "property": "band gap", "method": {"name": "HSE06, without phonons or spin–orbit coupling, but for the values that name the coupling", "program": "dft", "known_error": "In our tests on 150 semiconductors to which it gave 1 to 4 eV, HSE06 missed the measured gap by 0.3 eV on average, and was up to about 1 eV too narrow in ionic ones."}, "notes": ["In our tests on 16 gaps under 4 eV, HSE06 with the coupling was 0.2 eV narrower than measured on average, and it can be 1 eV narrower in an ionic crystal."], "structure": {"cell": {"a": 7.542, "b": 13.22, "c": 12.11, "beta": 98.49}, "sites": [["Na", "4a", 0, 0.0042, 0], ["Na", "4a", 0.1095, 0.3009, 0.633], ["Cd", "4a", 0.1692, 0.2515, 0.2906], ["Ge", "4a", 0.0483, 0.3599, 0.0106], ["Ge", "4a", 0.3589, 0.0228, 0.7623], ["Se", "4a", 0.0892, 0.0581, 0.2732], ["Se", "4a", 0.1279, 0.4333, 0.8438], ["Se", "4a", 0.3158, 0.3449, 0.1322], ["Se", "4a", 0.3433, 0.1884, 0.8182], ["Se", "4a", 0.3755, 0.2865, 0.4835], ["Se", "4a", 0.3898, 0.0034, 0.0697]], "relaxed_in": "r²SCAN+rVV10", "starting_structure": "a measured one from the Crystallography Open Database"}, "values": {"band_gap_eV": 2.45, "gap_type": "direct", "valence_top_at": "Γ", "conduction_bottom_at": "Γ", "least_direct_gap_eV": 2.45, "band_gap_with_spin_orbit_eV": 2.39}, "ground_state": {"method": "r²SCAN+rVV10", "program": "dft", "energy_above_hull_meV_per_atom": 5, "band_gap_eV": 1.91, "magnetic_order": "none"}, "notes_on_the_results": {"notes": ["The gap with spin–orbit coupling is HSE06's, less the 0.06 eV that the coupling takes from the gap in r²SCAN on this structure."]}, "run_times": {"this_property": ["HSE06 single point with band energies (22 atoms, 18 k-points, bands at 4 k-points): 82 s on 32 vCPUs (AMD EPYC).", "r²SCAN single point (22 atoms, 18 k-points): 24 s on 4 vCPUs (AMD EPYC).", "r²SCAN single point (22 atoms, 75 k-points): 55 s on 16 vCPUs (Intel Xeon).", "r²SCAN single point with band energies (22 atoms, 18 k-points, bands at 45 k-points): 25 s on 16 vCPUs (Intel Xeon).", "r²SCAN single point with band energies (22 atoms, 18 k-points, bands at 5 k-points): 29 s on 4 vCPUs (AMD EPYC).", "r²SCAN+SOC single point with band energies (22 atoms, 18 k-points, with a search for the band edges over many further k-points): 5.7 min on 16 vCPUs (AMD EPYC).", "Together these used 2.7 vCPU-hours.", "Of these, the runs added for a study of the band edges with spin–orbit coupling (methods run: r²SCAN, r²SCAN+SOC) used 1.9 vCPU-hours.", "A calculation may also rest on runs that weren't added for it."]}}